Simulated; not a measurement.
{"formula": "Zr3Ni4As4", "space_group": "I-42m", "property": "Bader charges", "method": {"name": "r²SCAN, with Bader's analysis of the density", "program": "our DFT code", "known_error": "In our tests on over 100 crystals, our DFT code's and VASP's mean charges of an element differed by 0.01 e in the median, and by about 0.3 e at most, in perchlorates, where our DFT code's match a calculation with all the electrons."}, "notes": ["A Bader charge is not an oxidation state: in a salt it's usually smaller, and in an alloy it also counts how the atoms share the space.", "Our own script averages the atoms' charges, and gives any maximum of the density on a bond between two like atoms of a non-metal or metalloid to those atoms."], "caution": "The crystal's structure or ground state is in some doubt; see the notes after the results.", "structure": {"cell": {"a": 5.784, "c": 11.452}, "sites": [["Zr", "2a", 0, 0, 0], ["Zr", "4d", 0, 0.5, 0.25], ["Ni", "8i", 0.2493, 0.2493, 0.3751], ["As", "4c", 0, 0.5, 0], ["As", "4e", 0, 0, 0.2567]], "relaxed_in": "r²SCAN", "starting_structure": "a calculated one from the Open Quantum Materials Database"}, "values": {"mean_charges_e": {"Zr": 1.64, "Ni": -0.4, "As": -0.83}, "mean_basin_volumes_Å3": {"Zr": 13.6, "Ni": 14.5, "As": 23.2}}, "ground_state": {"method": "r²SCAN", "program": "our DFT code", "energy_above_hull_meV_per_atom": 73, "magnetic_order": "none"}, "notes_on_the_results": {"notes": ["The remaining notes are on the crystal's structure and ground state.", "Another structure of this formula, one from OQMD in space group Pm, lies 33 meV per atom below the crystal.", "At its size, the gap in r²SCAN is typically 20 to 40% too narrow, by our tests, and can be under half the real one."]}, "run_times": {"this_property": ["Our DFT code, r²SCAN single point with Bader charges (11 atoms, 200 k-points): 44 s on 4 vCPUs (AMD EPYC)."]}}